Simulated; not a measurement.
{"formula": "Cr5Al", "space_group": "Cmmm", "property": "altermagnetism and spin splitting", "method": {"name": "r²SCAN", "program": "dft", "known_error": "Its classing of a given order agreed with a second analysis for all 137 antiferromagnets in our tests, so it is as sure as the calculated order and structure."}, "notes": ["The remaining notes are on the crystal's structure and ground state.", "r²SCAN puts the magnetic metals Cr, Fe and Co too low in energy beside many of their compounds, so one that has been made can seem unstable, most of all where that element is among its competing phases.", "r²SCAN can choose the wrong magnetic order, or give one to a crystal that really has none."], "caution": "The crystal's structure or ground state is in some doubt; see the notes after the results.", "values": {"is_altermagnet": false, "largest_spin_moment_within_a_sphere_μB": 2.58}, "structure": {"cell": {"a": 2.994, "b": 12.637, "c": 4.218}, "sites": [["Cr", "2a", 0, 0, 0], ["Cr", "4i", 0, 0.3359, 0], ["Cr", "4j", 0, 0.1707, 0.5], ["Al", "2c", 0.5, 0, 0.5]], "relaxed_in": "r²SCAN", "starting_structure": "a calculated one from the Alexandria database"}, "ground_state": {"method": "r²SCAN", "program": "dft", "energy_above_hull_meV_per_atom": 16, "magnetic_order": "antiferromagnetic"}, "notes_on_the_results": {"notes": ["In the calculated order, spins are opposed in all of the Cr3–Cr3 pairs at 2.50 Å and in all of the Cr1–Cr2 pairs at 2.56 Å. An element's sites are numbered as they come in the structure. The real crystal's pattern can be another.", "It isn't an altermagnet, since a translation takes one spin's atoms to the other's, which makes the two spins' bands the same at every k-point. None of the orders that were searched is one.", "The remaining notes are on the crystal's structure and ground state.", "Calculated moments can open a gap as narrow as this crystal's in one that is really a metal, as r²SCAN's do in TaSe₂, though a real gap may also be wider."]}}